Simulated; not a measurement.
{"series": "Li on Mo's site in different crystals", "what_changes": "the host, in order of its band gap", "about": "These values are gathered from the members' own records, and the series may have further members that aren't given here. A pair of members is compared in the methods that have both. The methods disagree on it if two put it in opposite orders, each by more than any stated margin, and it's otherwise too close to tell if one is within that margin. Signs are counted likewise. A percentage is null where the mean size is within the margin. Agreement between methods doesn't show that they're right.", "quantities": [{"quantity": "the donor level, at which it stops being positive, in eV below the conduction-band bottom", "methods_and_checks": ["Each member is one guest atom in a supercell at one k-point, corrected for the cell's size, and usually by a larger cell in r²SCAN, which in narrow gaps has four. With VASP its structures were searched for in PBEsol and relaxed in r²SCAN, with rVV10 where that is named. The hybrids HSE06 and DD-RSH-CAM, in our DFT code, start mainly from those and from each other's, and r²SCAN's levels are set against HSE06's band edges, so the three aren't independent. Spin–orbit coupling is left out. Where an element has several sites, members may be on different ones. A value that isn't settled is left out, and the members' own records have further doubts. On 104 measured levels r²SCAN was 14% of the gap off on average, which passed our mark. It missed on 3d metals on a site and in Ge. On 105 measured levels HSE06 was 13% of the gap off on average, which passed our mark. It missed on 3d metals on a site, on interstitials and in Ge. On 98 measured levels DD-RSH-CAM was 16% of the gap off on average, which passed our mark. It missed on 3d metals on a site, on interstitials, in Ge, on single acceptors, on interstitial hydrogen and on 3d metals. The tests of the method as it's run here weren't blind: the calculation, and our rules for which values count, were refined after results on those cases had been seen, though nothing was fitted to them. In earlier blind tests against measurement, all three passed our mark on hydrogen and missed it on single donors, and r²SCAN passed it on 3d metals and missed it on single acceptors. A level in the gap is never negative, so the tally of signs says nothing here."], "members": [{"member": "MoTe2 (P6_3/mmc)", "note": "None was found in HSE06 and DD-RSH-CAM.", "r²SCAN+rVV10": 1.14}, {"member": "MoSe2 (P6_3/mmc)", "r²SCAN+rVV10": 1.24, "HSE06": 1.34, "DD-RSH-CAM": 1.34}, {"member": "MoS2 (P6_3/mmc)", "note": "None is counted, though there may be one, in each method."}, {"member": "MoS2 (R3m)", "note": "None was found in each method."}]}, {"quantity": "the acceptor level, at which it turns negative, in eV above the valence-band top", "methods_and_checks": ["Each member is one guest atom in a supercell at one k-point, corrected for the cell's size, and usually by a larger cell in r²SCAN, which in narrow gaps has four. With VASP its structures were searched for in PBEsol and relaxed in r²SCAN, with rVV10 where that is named. The hybrids HSE06 and DD-RSH-CAM, in our DFT code, start mainly from those and from each other's, and r²SCAN's levels are set against HSE06's band edges, so the three aren't independent. Spin–orbit coupling is left out. Where an element has several sites, members may be on different ones. A value that isn't settled is left out, and the members' own records have further doubts. On 104 measured levels r²SCAN was 14% of the gap off on average, which passed our mark. It missed on 3d metals on a site and in Ge. On 105 measured levels HSE06 was 13% of the gap off on average, which passed our mark. It missed on 3d metals on a site, on interstitials and in Ge. On 98 measured levels DD-RSH-CAM was 16% of the gap off on average, which passed our mark. It missed on 3d metals on a site, on interstitials, in Ge, on single acceptors, on interstitial hydrogen and on 3d metals. The tests of the method as it's run here weren't blind: the calculation, and our rules for which values count, were refined after results on those cases had been seen, though nothing was fitted to them. In earlier blind tests against measurement, all three passed our mark on hydrogen and missed it on single donors, and r²SCAN passed it on 3d metals and missed it on single acceptors. A level in the gap is never negative, so the tally of signs says nothing here."], "members": [{"member": "MoTe2 (P6_3/mmc)", "r²SCAN+rVV10": 0.46, "HSE06": 0.28, "DD-RSH-CAM": 0.26}, {"member": "MoSe2 (P6_3/mmc)", "r²SCAN+rVV10": 0.26, "HSE06": 0.22, "DD-RSH-CAM": 0.24}, {"member": "MoS2 (P6_3/mmc)", "r²SCAN+rVV10": 0.27, "HSE06": 0.07, "DD-RSH-CAM": 0.1}, {"member": "MoS2 (R3m)", "r²SCAN+rVV10": 0.25, "HSE06": 0.09, "DD-RSH-CAM": 0.11}], "agreement": {"margin": 0.05, "all methods": {"on_each_member's_sign": {"agree": 4, "disagree": 0}, "on_each_pair's_order": {"agree": 2, "disagree": 0, "too_close_to_tell": 4}}, "HSE06 against r²SCAN+rVV10": {"on_each_member's_sign": {"agree": 4, "disagree": 0}, "on_each_pair's_order": {"agree": 3, "disagree": 0, "too_close_to_tell": 3}, "mean_difference": -0.145, "mean_absolute_difference_as_percent_of_the_mean_size": 46.8, "mean_absolute_difference_in_changes_between_members_as_percent_of_their_mean_size": 78.1}, "DD-RSH-CAM against r²SCAN+rVV10": {"on_each_member's_sign": {"agree": 4, "disagree": 0}, "on_each_pair's_order": {"agree": 2, "disagree": 0, "too_close_to_tell": 4}, "mean_difference": -0.133, "mean_absolute_difference_as_percent_of_the_mean_size": 42.7, "mean_absolute_difference_in_changes_between_members_as_percent_of_their_mean_size": 89.1}}}, {"quantity": "formation energy from the elements at 0 K, with the Fermi level in mid-gap, in eV", "methods_and_checks": ["The guest comes from its element at 0 K, and any atom that it replaces returns to its own, so no compound limits their chemical potentials. The Fermi level is in the middle of HSE06's gap, and each method has its own lowest charge there. The elements have r²SCAN's structures and magnetic orders in each method, but for weak moments and moves worth under 0.05 eV, and any change that r²SCAN found in a larger supercell is added in each. Unless it's noted otherwise, the r²SCAN and rev-vdW-DF2 values are VASP's, shifted by our DFT code's difference from it on single points in r²SCAN. The HSE06 value comes from the same code and supercells as its levels, with no dispersion forces. The rev-vdW-DF2 value comes from single points in VASP on r²SCAN's structures and spins, at each charge within 0.5 eV of the lowest in r²SCAN. HSE06's and rev-vdW-DF2's formation energies haven't been checked against measurements."], "members": [{"member": "MoTe2 (P6_3/mmc)", "note": "HSE06's value rests on elemental Mo, and a hybrid is poorly suited to a metal with partly filled d bands.", "r²SCAN+rVV10": 2.28, "HSE06": 2.27, "rev-vdW-DF2": 2.11}, {"member": "MoSe2 (P6_3/mmc)", "note": "HSE06's value rests on elemental Mo, and a hybrid is poorly suited to a metal with partly filled d bands.", "r²SCAN+rVV10": 3.32, "HSE06": 3.61, "rev-vdW-DF2": 3.22}, {"member": "MoS2 (P6_3/mmc)", "note": "The charge in mid-gap is −1 in r²SCAN+rVV10, −2 in HSE06, −1 in rev-vdW-DF2. HSE06's value rests on elemental Mo, and a hybrid is poorly suited to a metal with partly filled d bands.", "r²SCAN+rVV10": 4.11, "HSE06": 4.47, "rev-vdW-DF2": 3.95}, {"member": "MoS2 (R3m)", "note": "The charge in mid-gap is −1 in r²SCAN+rVV10, −2 in HSE06, −1 in rev-vdW-DF2. HSE06's value rests on elemental Mo, and a hybrid is poorly suited to a metal with partly filled d bands.", "r²SCAN+rVV10": 4.14, "HSE06": 4.49, "rev-vdW-DF2": 3.99}], "agreement": {"margin": 0.1, "all methods": {"on_each_member's_sign": {"agree": 4, "disagree": 0}, "on_each_pair's_order": {"agree": 5, "disagree": 0, "too_close_to_tell": 1}}, "HSE06 against r²SCAN+rVV10": {"on_each_member's_sign": {"agree": 4, "disagree": 0}, "on_each_pair's_order": {"agree": 5, "disagree": 0, "too_close_to_tell": 1}, "mean_difference": 0.248, "mean_absolute_difference_as_percent_of_the_mean_size": 7.3, "mean_absolute_difference_in_changes_between_members_as_percent_of_their_mean_size": 18.4}, "rev-vdW-DF2 against r²SCAN+rVV10": {"on_each_member's_sign": {"agree": 4, "disagree": 0}, "on_each_pair's_order": {"agree": 5, "disagree": 0, "too_close_to_tell": 1}, "mean_difference": -0.145, "mean_absolute_difference_as_percent_of_the_mean_size": 4.2, "mean_absolute_difference_in_changes_between_members_as_percent_of_their_mean_size": 3.5}}}]}